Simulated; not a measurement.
{"formula": "LiBeN", "space_group": "P2_1/c", "property": "band gap under pressure", "method": {"name": "r²SCAN, from cells of slightly less and more volume with the shape and atoms relaxed, at 0 K", "program": "dft", "known_error": "In our tests of r²SCAN on nine mostly stiff crystals without moments, the gap's dE/d ln V was on average 1.0 eV from the measured one and its dE/dP 7 meV per GPa, though a soft crystal's error per GPa can be many times that."}, "notes": ["The remaining notes are on the crystal's structure and ground state.", "The gap in r²SCAN is typically 20 to 30% too narrow, by our tests."], "caution": "Some of these results are doubtful; see the notes after them.", "values": {"gap_slope_with_pressure_meV_per_GPa": -9.2, "gap_slope_with_log_volume_eV": 0.83, "least_direct_gap_slope_with_log_volume_eV": 0.79, "hydrostatic_bulk_modulus_GPa": 90.0}, "structure": {"cell": {"a": 4.518, "b": 4.722, "c": 5.777, "beta": 125.09}, "sites": [["Li", "4e", 0.1763, 0.042, 0.4119], ["Be", "4e", 0.4189, 0.6073, 0.6071], ["N", "4e", 0.3482, 0.6958, 0.3001]], "relaxed_in": "r²SCAN", "starting_structure": "a measured one from the Crystallography Open Database"}, "ground_state": {"method": "r²SCAN", "program": "dft", "energy_above_hull_meV_per_atom": 0, "band_gap_eV": 3.25, "magnetic_order": "none"}, "notes_on_the_results": {"notes": ["With 2% less and more volume (steps of 0.02 in ln V), and the shape and atoms relaxed, the pressure changes by +1.88 and −1.72 GPa, which is a bulk modulus of 90.0 GPa. Each 1% of volume changes a by 0.40%, b by 0.34% and c by 0.13%, and the angles too.", "The r²SCAN gap changes by −16 meV when squeezed and by +17 meV when stretched, so dE/d ln V is 0.83 eV and dE/dP is −9.2 meV per GPa.", "The least direct gap changes by −15 meV when squeezed and by +17 meV when stretched, so its dE/d ln V is 0.79 eV and its dE/dP is −8.8 meV per GPa.", "A slope of under 1 eV in the volume is within the method's error, so even its sign is unsure.", "The remaining notes are on the crystal's structure and ground state.", "Only estimates put some other structures of this formula higher, so one may still be lower. They rest partly on a stored DFT result in the DFT code's r²SCAN+rVV10, shifted by a fit to the scale of the DFT code's r²SCAN, and partly on structures that a learned potential relaxed, and DFT didn't."]}, "run_times": {"this_property": ["r²SCAN relaxation in a fixed cell, 7 runs (12 atoms, 384 k-points): from 6 s (3 steps) to 11 s (4 steps) on 16 vCPUs (AMD EPYC), summing to 55 s.", "r²SCAN single point with band energies, 3 runs (12 atoms, 90 k-points): from 9 s to 12 s (both of those: bands at 99 k-points) on 4 vCPUs (AMD EPYC), summing to 33 s.", "Together these used 17 vCPU-minutes."]}}